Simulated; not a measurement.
{"material": "amorphous SiO₂/largely crystalline HfO₂ with an oxide layer of 50% Sc and 50% Te", "family": "dipole layers between amorphous silica and largely crystalline hafnia", "design": {"dopant": "Sc", "codopant": "Te", "share": 50}, "added_cations_1e14_per_cm2": {"Sc": 3.63, "Te": 3.63}, "method": "Learned potentials made this structure. NEP89 quenched the two films, and PET-MAD relaxed them, and then, with every mass set to 25 u, melted the middle of the stack at 5000 K, held it at 3200 K for 4.5 ps, cooled it to 1400 K in 9 ps and then to 100 K, and relaxed it. r²SCAN at 500 eV (PAW, Γ point, dipole correction) then relaxed it for up to 12 steps, towards 0.12 eV/Å. Atoms tagged 0 stayed where the potentials put them, and those tagged 2 moved as one body. The undoped stacks' and crystalline oxides' values were calculated beforehand in the DFT code, with the same PAW files. A threshold shift is the vacuum step of a blank, which is the same stack with a layer of HfO₂, less this stack's.", "check_against_measurements": "This method missed its check: for six elements, differences between mean shifts were 0.32 V off, where 0.25 was allowed and predicting no change gives 0.44. That supports a large change's direction, and not its size. The other quantities are unchecked. Measured with Sc alone, in other stacks: −0.05 V for a whole film of its oxide, with fixed charge taken out (Adachi et al., ECS Transactions 11(4), 157, 2007). No measured shift was compared for Te.", "limits": "There is no silicon channel, gate metal or fixed charge, and the layer was put at the interface by hand. The potentials have no explicit long-range electrostatics. PET-MAD's energies favour large dipoles more than r²SCAN's do, so it probably exaggerates differences between layers. The slab's free faces can set its gap. The melt's height is fixed by an assumed volume for each oxide, which the added thickness mostly repeats.", "note": "This is one small glass. Its step scatters from glass to glass by 0.6 to 1.2 V, depending on the layer, so only the mean of many is a prediction. A state's shares are as the DFT code divides it among the atoms, and another division would give other shares.", "zero_of_the_shifts": "The blank only adds HfO₂ to HfO₂, which should shift nothing, yet its vacuum step lies 0.26 ± 0.05 V from that of the stack with no layer, for an unknown cause. So the zero of these shifts is unsure by about that much, and those from the blank were mostly more negative than the measured ones.", "threshold_shift_of_all_cells_V": {"mean": -0.511, "standard_error": 0.065, "cells": 126, "mean_from_the_stack_with_no_layer": -0.248}, "r2SCAN": {"vacuum_step_hafnia_less_silica_eV": -1.906, "slab_gap_eV": 3.193, "highest_filled_state_shares": {"O": 0.94, "Si": 0.04, "Hf": 0.0, "Te": 0.01, "Sc": 0.01}, "lowest_empty_state_shares": {"O": 0.42, "Si": 0.0, "Hf": 0.05, "Te": 0.51, "Sc": 0.01}, "threshold_shift_V": 0.284, "largest_force_left_eV_per_angstrom": 0.36, "dopants": {"Sc": {"effective_coordination_number": 4.76, "oxygen_bond_angstrom": 2.042, "share_of_its_oxygens_on_Si": 0.29, "share_of_its_oxygens_on_Hf": 0.53}, "Te": {"effective_coordination_number": 2.92, "oxygen_bond_angstrom": 1.9, "share_of_its_oxygens_on_Si": 0.09, "share_of_its_oxygens_on_Hf": 0.55}}, "Si_O_Si_bridges": 44, "oxygens_on_one_Si": 8, "O_O_bonds": 0}, "structure_from_the_learned_potentials": {"cell_angstrom": [10.5, 10.5, 29.0], "elements": "O Si O Si O O O Si Si Si Si O O O O O O O Si O O O O O O O O Si Si O O O Si Si Si Si O O O O O Si O Si Si O O Si O O O Si Si Si O O Si O O O O O O O O O O Si Si O O Si O O O O Hf O Hf O Hf O O O O O O O Hf O O O O Hf O Hf Hf Hf Hf Hf O O O O O O O O Hf Hf O O O O O O O O Hf Hf O O Hf O Hf O O Hf O Hf O Hf O O Hf O Hf O Hf Hf O Hf O O O Te O O O O Sc O O Te Sc O O O Te Sc O O O O Sc Te", "tags": "1110001101110111100011001101110100101100111100011110000000010000010000011221121111111212211212212211222212111121112221121222222221121121221211221111111111111111111111", "positions_angstrom": [[8.31, 5.503, 11.916], [3.335, 1.562, 12.232], [6.421, 2.392, 9.832], [8.991, 2.382, 6.261], [5.299, 9.043, 7.16], [9.316, 6.219, 5.175], [3.849, 1.868, 15.748], [8.5, 0.501, 11.245], [4.609, 7.704, 7.743], [1.85, 4.088, 11.428], [6.289, 2.393, 11.464], [1.309, 8.997, 12.037], [9.418, 9.768, 7.522], [3.089, 0.626, 13.551], [7.139, 5.195, 9.584], [3.563, 7.551, 11.501], [4.06, 5.475, 9.52], [3.86, 3.095, 8.048], [1.38, 1.75, 6.62], [6.755, 5.609, 5.167], [2.421, 2.884, 12.389], [4.81, 7.86, 9.313], [10.026, 8.776, 5.174], [5.055, 3.831, 5.908], [7.723, 9.293, 16.615], [8.647, 0.986, 9.722], [8.08, 2.36, 7.615], [4.468, 6.777, 10.462], [9.858, 5.509, 11.346], [0.048, 6.656, 12.211], [10.437, 7.407, 7.372], [7.64, 1.655, 12.011], [5.292, 5.45, 5.841], [2.692, 6.386, 6.192], [2.515, 0.636, 9.265], [8.342, 5.941, 8.801], [5.8, 6.412, 11.363], [9.676, 5.681, 9.715], [0.071, 2.704, 6.533], [8.96, 0.892, 5.556], [2.135, 3.937, 9.803], [3.477, 0.434, 15.143], [0.203, 4.124, 11.564], [0.522, 9.574, 10.808], [9.948, 10.167, 6.024], [8.339, 5.241, 7.36], [8.464, 3.611, 5.342], [7.44, 1.579, 8.853], [10.048, 0.191, 11.595], [1.438, 9.986, 9.537], [4.954, 1.765, 12.106], [4.161, 2.634, 6.526], [5.199, 0.071, 7.675], [8.218, 5.172, 5.741], [0.951, 0.298, 6.022], [2.693, 2.35, 5.854], [10.4, 7.28, 5.742], [2.547, 5.174, 7.285], [3.906, 0.121, 8.653], [10.039, 8.599, 9.922], [8.208, 7.57, 8.641], [5.4, 6.366, 7.208], [3.919, 6.022, 5.158], [6.625, 0.3, 8.382], [1.715, 1.569, 8.183], [2.866, 1.092, 10.766], [4.995, 1.237, 6.549], [9.597, 8.398, 8.372], [3.162, 4.442, 8.613], [3.12, 7.67, 7.086], [1.366, 6.71, 5.34], [6.894, 5.25, 11.179], [3.114, 7.257, 14.571], [1.825, 9.757, 23.838], [1.826, 6.259, 23.842], [10.39, 8.404, 17.972], [3.985, 4.725, 19.744], [1.824, 2.756, 23.839], [3.804, 8.381, 16.26], [2.558, 1.148, 18.356], [4.064, 0.944, 19.708], [5.503, 6.377, 19.965], [2.691, 8.203, 17.918], [6.718, 3.135, 16.548], [5.261, 8.231, 17.98], [4.23, 4.509, 21.829], [4.537, 4.594, 14.529], [9.48, 4.515, 21.828], [2.976, 8.008, 23.414], [0.072, 0.927, 18.049], [7.907, 7.571, 18.465], [9.484, 8.007, 21.829], [2.475, 5.371, 12.128], [2.972, 1.007, 23.411], [6.751, 1.01, 22.025], [3.93, 7.991, 19.681], [0.39, 9.757, 22.309], [5.641, 6.259, 22.313], [6.707, 9.808, 18.488], [1.511, 9.865, 18.323], [9.477, 1.014, 21.826], [1.505, 4.509, 22.024], [9.516, 9.761, 23.777], [9.514, 2.761, 23.778], [7.506, 4.724, 18.627], [9.518, 6.259, 23.784], [4.854, 4.724, 17.868], [5.389, 9.739, 20.172], [1.177, 2.721, 18.227], [9.426, 8.102, 19.746], [6.755, 4.51, 22.023], [2.884, 6.339, 19.911], [0.119, 2.713, 20.123], [4.712, 9.85, 15.322], [4.226, 1.008, 21.828], [7.077, 6.258, 23.842], [4.267, 9.76, 23.786], [9.699, 3.638, 15.097], [9.165, 7.539, 16.62], [8.222, 1.009, 23.41], [8.125, 9.737, 19.93], [4.267, 6.256, 23.782], [8.226, 8.008, 23.413], [1.51, 8.008, 22.023], [2.973, 4.506, 23.413], [7.074, 2.761, 23.84], [6.757, 8.007, 22.024], [5.637, 2.76, 22.312], [7.076, 9.757, 23.839], [9.262, 0.996, 19.667], [2.844, 9.731, 19.908], [5.638, 9.758, 22.314], [1.719, 3.745, 16.491], [7.882, 0.992, 18.134], [0.387, 2.759, 22.31], [7.733, 6.078, 16.377], [8.224, 4.509, 23.412], [1.501, 1.008, 22.022], [9.176, 4.337, 19.745], [0.389, 6.26, 22.313], [8.055, 2.631, 20.064], [6.29, 6.287, 17.89], [4.232, 8.014, 21.832], [4.264, 2.758, 23.781], [2.56, 3.486, 19.362], [4.839, 6.379, 14.082], [5.208, 6.811, 15.956], [8.025, 10.29, 13.942], [5.394, 0.883, 18.238], [0.202, 9.769, 20.124], [8.404, 4.203, 16.568], [6.27, 3.945, 11.882], [9.85, 8.934, 15.282], [8.414, 8.547, 12.94], [1.971, 7.258, 12.587], [9.9, 3.834, 17.936], [2.38, 10.046, 16.074], [5.176, 2.771, 20.117], [8.821, 0.014, 15.629], [6.641, 2.602, 18.598], [10.466, 6.101, 16.044], [10.064, 6.204, 20.081], [7.079, 7.648, 13.775], [7.647, 9.584, 11.477], [4.768, 3.489, 16.136], [0.781, 4.631, 15.102]]}, "structure_after_r2SCAN": {"cell_angstrom": [10.5, 10.5, 29.0], "elements": "O Si O Si O O O Si Si Si Si O O O O O O O Si O O O O O O O O Si Si O O O Si Si Si Si O O O O O Si O Si Si O O Si O O O Si Si Si O O Si O O O O O O O O O O Si Si O O Si O O O O Hf O Hf O Hf O O O O O O O Hf O O O O Hf O Hf Hf Hf Hf Hf O O O O O O O O Hf Hf O O O O O O O O Hf Hf O O Hf O Hf O O Hf O Hf O Hf O O Hf O Hf O Hf Hf O Hf O O O Te O O O O Sc O O Te Sc O O O Te Sc O O O O Sc Te", "tags": "1110001101110111100011001101110100101100111100011110000000010000010000011221121111111212211212212211222212111121112221121222222221121121221211221111111111111111111111", "positions_angstrom": [[8.304, 5.34, 11.907], [3.331, 1.469, 12.201], [6.38, 2.368, 9.838], [8.991, 2.382, 6.261], [5.299, 9.043, 7.16], [9.316, 6.219, 5.175], [3.609, 1.598, 15.635], [8.425, 0.573, 11.258], [4.609, 7.704, 7.743], [1.893, 4.042, 11.478], [6.245, 2.401, 11.463], [1.353, 9.075, 11.994], [9.418, 9.768, 7.522], [3.078, 0.406, 13.397], [7.164, 5.113, 9.541], [3.558, 7.408, 11.504], [4.107, 5.457, 9.497], [3.86, 3.095, 8.048], [1.38, 1.75, 6.62], [6.755, 5.609, 5.167], [2.392, 2.78, 12.4], [4.766, 7.895, 9.312], [10.026, 8.776, 5.174], [5.055, 3.831, 5.908], [7.777, 9.003, 16.329], [8.655, 1.09, 9.753], [8.08, 2.36, 7.615], [4.497, 6.766, 10.421], [9.853, 5.46, 11.329], [0.031, 6.641, 12.134], [10.437, 7.407, 7.372], [7.645, 1.783, 12.048], [5.292, 5.45, 5.841], [2.692, 6.386, 6.192], [2.5, 0.618, 9.243], [8.342, 5.941, 8.801], [5.918, 6.48, 11.223], [9.674, 5.644, 9.708], [0.071, 2.704, 6.533], [8.96, 0.892, 5.556], [2.175, 3.972, 9.855], [3.379, 0.156, 14.996], [0.254, 4.117, 11.595], [0.45, 9.588, 10.813], [9.948, 10.167, 6.024], [8.339, 5.241, 7.36], [8.464, 3.611, 5.342], [7.43, 1.589, 8.85], [9.914, 0.099, 11.65], [1.365, 10.034, 9.548], [4.948, 1.732, 12.143], [4.161, 2.634, 6.526], [5.199, 0.071, 7.675], [8.218, 5.172, 5.741], [0.951, 0.298, 6.022], [2.693, 2.35, 5.854], [10.4, 7.28, 5.742], [2.547, 5.174, 7.285], [3.906, 0.121, 8.653], [10.01, 8.584, 9.928], [8.208, 7.57, 8.641], [5.4, 6.366, 7.208], [3.919, 6.022, 5.158], [6.625, 0.3, 8.382], [1.715, 1.569, 8.183], [2.901, 1.118, 10.705], [4.995, 1.237, 6.549], [9.597, 8.398, 8.372], [3.162, 4.442, 8.613], [3.12, 7.67, 7.086], [1.366, 6.71, 5.34], [6.893, 5.202, 11.12], [2.975, 7.001, 14.355], [1.842, 9.461, 23.454], [1.843, 5.964, 23.458], [10.415, 8.1, 17.576], [4.008, 4.376, 19.392], [1.84, 2.461, 23.454], [3.895, 8.05, 15.954], [2.533, 0.768, 17.918], [3.983, 0.78, 19.331], [5.516, 6.035, 19.59], [2.758, 7.849, 17.572], [6.76, 2.866, 16.127], [5.346, 7.907, 17.605], [4.247, 4.214, 21.444], [3.987, 4.174, 14.468], [9.496, 4.219, 21.443], [2.993, 7.712, 23.029], [0.073, 0.617, 17.702], [8.0, 7.112, 18.074], [9.5, 7.711, 21.445], [2.563, 5.266, 12.3], [2.989, 0.712, 23.026], [6.768, 0.714, 21.641], [3.973, 7.68, 19.313], [0.407, 9.462, 21.924], [5.658, 5.963, 21.928], [6.634, 9.621, 18.106], [1.533, 9.501, 17.952], [9.493, 0.718, 21.442], [1.522, 4.214, 21.64], [9.533, 9.466, 23.392], [9.531, 2.466, 23.394], [7.578, 4.426, 18.194], [9.535, 5.963, 23.4], [4.951, 4.292, 17.576], [5.412, 9.462, 19.783], [1.225, 2.352, 17.947], [9.44, 7.791, 19.35], [6.772, 4.215, 21.638], [2.919, 5.99, 19.505], [0.177, 2.434, 19.766], [4.69, 9.702, 15.273], [4.243, 0.713, 21.444], [7.094, 5.963, 23.457], [4.284, 9.464, 23.402], [9.889, 3.204, 14.838], [9.18, 7.174, 16.256], [8.238, 0.714, 23.026], [8.127, 9.426, 19.465], [4.284, 5.961, 23.397], [8.243, 7.712, 23.028], [1.527, 7.713, 21.638], [2.989, 4.211, 23.028], [7.091, 2.465, 23.455], [6.774, 7.712, 21.64], [5.654, 2.464, 21.928], [7.093, 9.462, 23.455], [9.25, 0.688, 19.286], [2.882, 9.43, 19.522], [5.655, 9.462, 21.929], [1.809, 3.587, 16.418], [7.864, 0.755, 17.755], [0.404, 2.464, 21.925], [7.706, 5.775, 15.902], [8.241, 4.214, 23.028], [1.518, 0.713, 21.637], [9.22, 4.054, 19.348], [0.406, 5.964, 21.928], [8.109, 2.364, 19.701], [6.317, 5.946, 17.462], [4.249, 7.719, 21.447], [4.281, 2.463, 23.396], [2.773, 2.841, 19.166], [4.404, 5.819, 13.748], [5.07, 6.343, 15.606], [7.834, 10.171, 13.798], [5.353, 0.711, 17.891], [0.206, 9.458, 19.754], [8.472, 3.882, 16.151], [6.103, 3.98, 11.824], [9.746, 8.521, 14.813], [7.523, 8.497, 12.698], [1.865, 7.303, 12.501], [9.92, 3.449, 17.582], [2.265, 9.661, 15.754], [5.294, 2.512, 19.804], [8.922, -0.343, 15.332], [6.676, 2.402, 18.25], [10.435, 5.681, 15.803], [10.134, 5.909, 19.714], [5.903, 8.152, 13.363], [7.35, 9.797, 11.28], [4.755, 3.093, 15.884], [0.904, 4.282, 14.914]]}, "run_times": ["melt and quench of 2 cells with the learned potential PET-MAD, 64 runs (166 atoms): 2,055 to 4,814 s each on 4 vCPUs (AMD EPYC, Intel Xeon).", "r²SCAN relaxation, 128 runs (166 atoms): 116 to 928 s each on 16 vCPUs (AMD EPYC, Intel Xeon).", "HSE06 single point, 4 runs (166 atoms): 445 to 542 s each on 16 vCPUs (AMD EPYC)."]}